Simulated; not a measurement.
{"material": "amorphous Mg₄₅Hf₃₁Zr₂₄ oxide", "nominal_atomic_percent": {"Hf": 12.16, "Mg": 17.65, "O": 60.78, "Zr": 9.41}, "how_its_cells_were_made": "The learned potential PET-MAD-S 1.6 cooled 6 melts of about 99 atoms (starting temperature 3900 to 4500 K) at 86 to 99 K/ps, with its pressure corrected to DFT's, to 45% of their starting temperature, and then to 300 K in a few ps. VASP, in r²SCAN+rVV10 without spin, then relaxed each glass's atoms and volume at 0 K. Springs kept the hot anions from pairing. So fast a quench leaves more disorder than a real glass has, and the composition may really crystallise or unmix.", "cell": "Number 3 of 6. One cell's values scatter about the glass's.", "atoms_in_the_cell": {"Hf": 12, "Mg": 18, "O": 60, "Zr": 9}, "structure": {"method": "A learned potential's quench, last relaxed in r²SCAN+rVV10 by our DFT code.", "cubic_cell_side_angstrom": 10.653, "positions_angstrom": {"Hf": [[7.11, 9.38, 3.02], [10.13, 10.07, 2.91], [9.62, 4.59, 8.85], [1.97, 8.86, 0.26], [9.97, 2.17, 6.42], [6.83, 6.1, 9.78], [3.37, 6.46, 5.33], [6.18, 6.59, 4.3], [4.86, 1.13, 2.8], [2.34, 1.38, 5.07], [7.25, 1.06, 5.39], [9.02, 7.31, 5.8]], "Mg": [[1.53, 1.49, 0.81], [9.24, 7.71, 0.32], [4.16, 6.88, 8.62], [4.48, 3.82, 10.38], [6.29, 5.53, 7.12], [1.46, 4.27, 6.03], [10.49, 2.54, 3.06], [8.5, 4.52, 4.32], [7.04, 2.72, 8.33], [4.55, 3.4, 7.4], [2.35, 9.93, 7.79], [5.83, 8.78, 0.42], [4.88, 9.7, 5.77], [9.93, 10.08, 7.77], [2.8, 9.14, 2.98], [1.16, 9.34, 5.38], [5.54, 3.57, 4.69], [2.89, 4.09, 3.06]], "O": [[8.96, 3.64, 2.56], [3.25, 4.89, 1.11], [4.91, 5.02, 8.68], [0.58, 6.03, 1.7], [4.91, 5.11, 5.82], [3.19, 0.78, 8.59], [3.82, 2.66, 4.07], [4.84, 7.81, 5.33], [8.58, 10.5, 9.24], [5.53, 9.96, 9.56], [5.82, 10.55, 4.29], [7.56, 5.87, 5.69], [2.81, 10.64, 0.55], [10.3, 0.96, 1.58], [8.76, 8.87, 1.92], [8.55, 2.79, 5.21], [6.46, 2.23, 3.43], [8.89, 0.51, 6.43], [0.96, 8.86, 2.12], [1.91, 5.3, 4.4], [8.82, 5.83, 10.3], [10.02, 6.19, 7.4], [0.89, 0.9, 6.95], [6.69, 4.81, 3.47], [0.61, 0.85, 9.62], [0.71, 2.77, 4.91], [5.05, 7.11, 10.4], [0.4, 3.63, 7.52], [3.31, 7.96, 1.48], [0.77, 8.87, 7.2], [3.17, 0.3, 3.41], [6.09, 4.9, 0.7], [0.25, 8.23, 10.0], [2.81, 2.84, 6.7], [2.22, 7.93, 4.41], [4.25, 5.88, 3.49], [9.92, 5.85, 4.52], [10.25, 8.42, 4.49], [8.99, 2.5, 8.34], [0.74, 0.27, 4.24], [7.52, 8.13, 4.56], [7.46, 8.04, 10.19], [6.08, 7.6, 2.42], [7.66, 2.32, 0.23], [6.17, 7.3, 8.02], [6.37, 10.37, 6.84], [5.27, 2.43, 9.07], [1.45, 3.06, 2.08], [2.74, 8.29, 9.08], [5.77, 10.28, 1.69], [0.92, 5.49, 9.48], [3.01, 10.28, 5.97], [2.55, 2.94, 10.15], [4.8, 2.23, 1.12], [7.57, 4.7, 8.38], [8.71, 8.54, 7.31], [2.53, 6.33, 7.15], [6.14, 2.58, 6.38], [10.41, 3.33, 10.36], [8.39, 0.15, 3.74]], "Zr": [[7.17, 3.41, 1.85], [9.33, 1.4, 10.25], [7.1, 9.2, 8.34], [0.93, 7.16, 8.32], [0.65, 6.81, 3.5], [4.5, 0.89, 10.08], [1.71, 2.19, 8.48], [1.23, 4.5, 0.57], [4.58, 6.33, 1.53]]}}, "density": {"method": "The volume that VASP's r²SCAN+rVV10 gave after the learned potential's quench.", "known_error": "It was 4% from the measured density (root mean square) in 45 oxide glasses and dense films.", "g_per_cm3": 5.99}, "thermal_conductivity": {"method": "Calculated by the harmonic theory of Allen and Feldman, in r²SCAN+rVV10 without spin, by our plane-wave PAW DFT code. That relaxed the cell's atoms again at its volume, to 0.003 eV/Å, and found its force constants by perturbation theory, at 500 eV and Γ. They were interpolated to 4×4×4 wavevectors, with the long-ranged forces of the Born charges. A mode's diffusivity sums its couplings to the others by the heat flux, and we gave that sum's delta function a Gaussian's standard deviation of 1.2 meV, which is four spacings of the lower half of the modes. The modes have Bose–Einstein statistics, and the structure is frozen at every temperature. Anharmonicity, the long free paths of sound waves, any electrons' heat and a film's interfaces are left out.", "known_error": "It usually reads low, and it failed its check on films. For about 55 bulk oxide glasses at room temperature, it gave a median 0.8 of the measured value, and 0.65 to 1.1 for eight in ten. About a quarter of those were measured as diffusivities, which we multiplied by our own heat capacities. For 19 oxide and nitride films the median was 0.8 too, but that range was 0.5 to 1.6, and it predicted the changes between one laboratory's films no better than assuming none. In–Zn and In–Ga–Zn oxides read 0.45 to 0.75, and no oxide of Hf or Zr could be checked. Other temperatures are nearly unchecked, and the cold values can be much lower still, as Si₃N₄'s was at 100 K.", "at_300_k_w_per_m_k": 0.945, "along_x_y_and_z_at_300_k_w_per_m_k": [0.962, 0.926, 0.945], "by_temperature_w_per_m_k": {"100 K": 0.441, "150 K": 0.634, "200 K": 0.776, "250 K": 0.875, "300 K": 0.945, "400 K": 1.03, "500 K": 1.08, "600 K": 1.1}}, "dielectric_response": {"method": "Perturbation theory in r²SCAN+rVV10 by our DFT code, on a shifted 2×2×2 mesh, with the ions' part from the harmonic modes at Γ. One soft mode can dominate that part in a cell.", "known_error": "These weren't themselves checked against measurements. In 356 oxide cells both constants were a median 2% above those of a method in VASP, whose static constant erred by about 25% against measured oxides. That one was 1.6 to 1.8 times too high for five of nine films with much La or Zr, and only 0.4 to 0.6 of the four highest measured constants, those of Nb₂O₅, SrTa₂O₆, LaLuO₃ and a bismuth borate.", "electronic_dielectric_constant": 3.82, "static_dielectric_constant": 19.4, "mean_born_charges_e": {"Hf": 4.68, "Mg": 2.11, "O": -2.32, "Zr": 5.03}}, "run_times": ["r²SCAN+rVV10 relaxation, perturbation theory with a field and Allen–Feldman sums in our DFT code (99 atoms): 614 s on 16 vCPUs (AMD EPYC)."]}